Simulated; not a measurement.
{"formula": "HoPO4", "space_group": "I4_1/amd", "property": "the electronic and static permittivities, Born charges and optical vibrations at Γ", "method": {"name": "the dielectric response, starting from the crystal as relaxed in HSEsol", "program": "our DFT code", "run_in": "HSEsol", "as_run": ["Our DFT code calculated the response to a field and the vibrations at Γ by perturbation theory in HSEsol, for the relaxed crystal."], "by_quantity": ["birefringence: HSEsol, of the electrons alone, at long wavelengths; in size", "refractive index: HSEsol, of the electrons alone, at long wavelengths"], "in_general": "Perturbation theory gives the electronic permittivity and, except in most magnets, the Born charges. Where it can't take the ground state's functional, another stands in. Harmonic vibrations give the ions' part. Against measurements, r²SCAN's electronic permittivity was typically 5% off (HSE06's 2%), at worst 31% high or 66% low, and the top frequency 3%. Across 120 crystals, r²SCAN's static permittivity was typically 4% off below 20, and 21% above. Our DFT code gives the electrons' response and force constants. A repeat uses VASP. Our own scripts take slopes where runs give only forces or Berry phases, impose symmetry and sum rules, find the modes, and apply Gonze and Lee's formulas.", "caveats": ["Our PAW files hold the 4f electrons of Ho in the core, as those of a trivalent ion, so its 4f moments and levels are left out unless a method treats that shell by name."]}, "notes": ["Our DFT code calculated the response to a field and the vibrations at Γ by perturbation theory in HSEsol, for the relaxed crystal."], "values": {"electronic_permittivity": 3.06, "static_permittivity": 8.2, "refractive_index": 1.75, "birefringence": 0.093, "lowest_optical_vibration_at_Γ_in_cm⁻¹": 120, "highest_vibration_at_Γ_without_the_longitudinal_shift_in_cm⁻¹": 1095, "highest_vibration_at_Γ_with_the_longitudinal_shift_in_cm⁻¹": 1222}, "structure": {"origin_choice": 2, "cell": {"a": 6.818, "c": 5.946}, "sites": [["Ho", "4a", 0, 0.75, 0.125], ["P", "4b", 0, 0.25, 0.375], ["O", "16h", 0, 0.0745, 0.214]], "relaxed_in": "HSEsol", "starting_structure": "a measured one from the Crystallography Open Database"}, "notes_on_the_results": {"notes": ["Electronic permittivity ε∞, with the ions held: 2.95 in the plane of a and b and 3.28 along c, with a mean of 3.06. Well below the gap and above the vibrations, the mean gives a refractive index of 1.750, and the birefringence is 0.093, with the higher index for a field along c.", "Born charges in e, as means over directions: Ho +3.91, P +3.74 (principal values +3.42, +3.42 and +4.39), O −1.91 (principal values −2.89, −1.80 and −1.05).", "Static permittivity, with the ions free and the cell held: 7.82 in the plane of a and b and 8.89 along c, with a mean of 8.18. Of the 5.12 that the ions add to the mean, 2.41 comes from the vibration at 206 cm⁻¹ (kinetic energy 49% O, 34% Ho and 17% P), 1.49 from that at 276 cm⁻¹ (54% O, 35% Ho and 10% P) and 0.50 from that at 1022 cm⁻¹ (59% O and 41% P). The polar vibrations' mean frequency, weighted by what each adds and taken over inverse squares, is 254 cm⁻¹.", "Optical vibrations at Γ, without the longitudinal shift, run from 120 to 1095 cm⁻¹, and number 33. The lowest one's kinetic energy is 100% O, and the highest one's 60% O and 40% P. With the field that a long polar wave brings, the highest frequency in any direction is 1222 cm⁻¹, and that vibration's kinetic energy is 53% O and 47% P."]}, "run_times": {"this_calculation": ["Our DFT code, HSEsol DFPT Γ-point phonons with their ground state (12 atoms, 4×4×4 k-mesh): 5.4 min on 16 vCPUs (AMD EPYC).", "Our DFT code, HSEsol single point (12 atoms, 3×3×3 k-mesh): 26 s on 16 vCPUs (AMD EPYC).", "Our DFT code, HSEsol DFPT permittivity and Born charges with their ground state (12 atoms, 3×3×3 k-mesh, 4×4×4 k-mesh for the field's response in a reduced basis, 3×3×3 k-mesh for the exact exchange in that response): 4.5 min on 16 vCPUs (AMD EPYC).", "Together these used 2.8 vCPU-hours."]}}